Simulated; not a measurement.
{"series": "Selective deposition: each precursor, with no inhibitor, on two surfaces. The first is bare Mo(110), and the second is hydroxylated rutile SnO₂(110), with 4.7 terminal OH and 4.7 bridging OH per nm²", "what_changes": "the precursor", "about": "These values are gathered from the members' own records, and the series may have further members that aren't given here. A pair of members is compared in the methods that have both. The methods disagree on it if two put it in opposite orders, each by more than any stated margin, and it's otherwise too close to tell if one is within that margin. Signs are counted likewise. A percentage is null where the mean size is within the margin. Agreement between methods doesn't show that they're right.", "quantities": [{"quantity": "log₁₀ of the precursor's uptake on the first surface over that on the second, at 250 °C", "methods_and_checks": ["Plane-wave PAW DFT, on periodic slabs. Learned potentials quenched any glass and proposed the poses and paths, and r²SCAN+rVV10 refined the lowest, so it gives the structures, bond lengths and charges. The other functionals' energies are single points on those structures, with hybrids only where the slab has a gap. A lower pose or path may exist, and only a few sorts of first reaction were searched. Rates are by transition-state theory, with the precursor at 10 Pa, and some vibrations only estimated. They can't exceed the collisions, so methods that reach that limit agree whatever their barriers. The precursor's uptake is how often an empty site gains it for at least a second. Where the bound molecule stays that long, every collision is assumed to count, less any that a calculated saddle before that state turns back. Otherwise it's the collisions times the chance of its likeliest reaction that leaves its central atom there. It has a range where a product can fall back or carry that atom off, or where the whole molecule, if it ignored its neighbours, would fill most sites but leaves within a second, as the further step that uses that state up takes a second or no time. Where r²SCAN+rVV10 has a by-product leave within that second, its calculated exit is the further step, and gives no range. A method that gives a member such a range has no value for it, so the tallies leave it out, and can overstate the agreement. An H that splits off on a metal is assumed not to return. rev-vdW-DF2 and optB88-vdW are close kin, so their agreement shows little. A star marks what is bound to the surface, and ·H a molecule or ligand that has taken up a hydrogen. This method's transition states missed our check against measurements: r²SCAN+rVV10 put 18 of 19, mostly of small molecules on silicon and metals, lower against the gas than experiments do, and was off by 0.38 eV on average (76% of their mean size, or 3.7 decades in a rate at 250 °C), and rev-vdW-DF2 by 0.30 eV (59%). A second check judged r²SCAN+rVV10's mean errors by pass marks that we fixed beforehand. Its measurements are mostly of small molecules, and its desorptions mostly of weakly bound ones, near 200 K. The 55 free-energy barriers to desorption from metals were 22% off, mostly too high, which passes, but is no better than guessing one value for all (rev-vdW-DF2 was 30% off, mostly too low, and misses). Without Au and Ag r²SCAN+rVV10's error is 32%, which would miss. The 31 on bare oxides and graphite were 18% off, which passes (rev-vdW-DF2 was 29% off, and misses). The 20 prefactors of desorption were 1.5 decades off, mostly too high, which only just passes, but is no better than guessing one value for all. The 16 free-energy barriers to a first reaction on metals were 26% off, mostly too low, which misses (rev-vdW-DF2 was 26% off, mostly too low, and misses). The 14 free-energy barriers to a layer's decomposition on metals were 51% off, mostly too high, which misses, and is no better than guessing one value for all (rev-vdW-DF2 was 50% off, and misses). The worst was four times too high, in a perfect layer that left its fragments no free site, and 3 more layers gave no value. The 10 chances that a precursor reacts at a collision were 4.2 decades off, too high in 8, which misses, and is no better than guessing one value for all (rev-vdW-DF2 was 4.0 decades off, too high in 8, and misses). About half of those references are our estimates from the dose that saturates a face, whereas the calculation is for its best site. The 12 chances that H₂ or CH₄ reacts at a collision with a metal were 1.6 decades off, too high in 12, which passes (rev-vdW-DF2 was 1.0 decades off, too high in 10, and passes). The 43 full layers' densities were 27% off, which misses. On metals the outcome was right for 42 of 43 molecules that react on heating, and 18 of 27 that leave whole, which misses. Another 5 of its slowest cases hadn't ended. No rate was checked for a precursor of Mo, Ru or Hf, on a native oxide, or for any precursor on a layer. Such calculations failed our test of whether they predict a measured selectivity. A kinetic rule, which we fixed beforehand, turned their energies into a call of growth on one surface, on the other, or with no selectivity. It was right for 22 of 50 published cases (44%), where always saying “no selectivity” is right for 25. Of the 25 selective cases it got 6 and had 3 backwards, and it called 9 of the other 25 selective. Where all the functionals agreed it was right for 19 of 38. On 24 further cases it got 11, as does that same guess. This tests the slabs, the energies and that rule together, and says nothing of any one energy's accuracy. The simpler comparisons of rates that are given here weren't tested themselves, and neither they nor the methods' agreement should be read as a forecast of whether or where a film grows. Each surface is one small, ideal patch, which is taken to stay as it is. A rate is that of the most reactive site that was found, however scarce, so a face with few such sites can seem as reactive as one with many. Steps, grain boundaries, dirt, later reactions, the precursor's decomposition in the gas and the growth of nuclei are left out, so a ratio of first steps' rates isn't a film's selectivity."], "members": [{"member": "Mo(CO)₆ [hexacarbonylmolybdenum]", "note": "By r²SCAN+rVV10, on Mo(110) the precursor binds by 5.4 eV and stays, and is assumed to be taken up at every collision, which is an upper limit, as any barrier on its way in is left out. On Mo(110) its bound state already has a bond far longer than in the gas, and so is partly reacted. On SnO₂ the precursor is taken up by reacting (Mo(CO)₆ → Mo(CO)₅* + CO), at about 10^-8 s⁻¹. Its calculated uptake is at least tenfold faster on Mo(110) by all 3 methods. Its binding on Mo(110) has these doubts. The bound molecule has a bond far longer than in the gas (Mo–C, by 22%), so it's only loosely called whole.", "r²SCAN+rVV10": 12.1, "rev-vdW-DF2": 13.3, "optB88-vdW": 10.7}, {"member": "MoCl₅ [molybdenum pentachloride]", "note": "By r²SCAN+rVV10, on Mo(110) the precursor binds by 6.8 eV and stays, and is assumed to be taken up at every collision, which is an upper limit, as any barrier on its way in is left out. On SnO₂ the precursor binds by 2.0 eV and stays, and is assumed to be taken up at every collision, which is an upper limit, as any barrier on its way in is left out. Its calculated uptake is within tenfold on the two by all 3 methods. It's over 1 s⁻¹ on both by all 3 methods. Its binding on Mo(110) has these doubts. The search for poses also met a reacted state (MoCl₅ → MoCl₃* + Cl* + Cl*) at about -7.7 eV in r²SCAN+rVV10, below the bound molecule and every product on the surface that is given. No path to it is given, so the molecule may be held more firmly than these values and rates suggest. Its binding on SnO₂ has these doubts. One of the face's protons moved to, or well towards, another atom under the bound molecule. The binding includes that, and no barrier to it was searched for.", "r²SCAN+rVV10": 0.0, "rev-vdW-DF2": 0.0, "optB88-vdW": 0.0}]}, {"quantity": "the precursor's binding energy on the first clean surface less that on the second, in eV, which is negative where the first binds it more strongly", "methods_and_checks": ["Plane-wave PAW DFT, on periodic slabs. Learned potentials quenched any glass and proposed the poses and paths, and r²SCAN+rVV10 refined the lowest, so it gives the structures, bond lengths and charges. The other functionals' energies are single points on those structures, with hybrids only where the slab has a gap. A lower pose or path may exist, and only a few sorts of first reaction were searched. This method's transition states missed our check against measurements: r²SCAN+rVV10 put 18 of 19, mostly of small molecules on silicon and metals, lower against the gas than experiments do, and was off by 0.38 eV on average (76% of their mean size, or 3.7 decades in a rate at 250 °C), and rev-vdW-DF2 by 0.30 eV (59%). A second check judged r²SCAN+rVV10's mean errors by pass marks that we fixed beforehand. Its measurements are mostly of small molecules, and its desorptions mostly of weakly bound ones, near 200 K. The 55 free-energy barriers to desorption from metals were 22% off, mostly too high, which passes, but is no better than guessing one value for all (rev-vdW-DF2 was 30% off, mostly too low, and misses). Without Au and Ag r²SCAN+rVV10's error is 32%, which would miss. The 31 on bare oxides and graphite were 18% off, which passes (rev-vdW-DF2 was 29% off, and misses). The 20 prefactors of desorption were 1.5 decades off, mostly too high, which only just passes, but is no better than guessing one value for all. The 16 free-energy barriers to a first reaction on metals were 26% off, mostly too low, which misses (rev-vdW-DF2 was 26% off, mostly too low, and misses). The 14 free-energy barriers to a layer's decomposition on metals were 51% off, mostly too high, which misses, and is no better than guessing one value for all (rev-vdW-DF2 was 50% off, and misses). The worst was four times too high, in a perfect layer that left its fragments no free site, and 3 more layers gave no value. The 10 chances that a precursor reacts at a collision were 4.2 decades off, too high in 8, which misses, and is no better than guessing one value for all (rev-vdW-DF2 was 4.0 decades off, too high in 8, and misses). About half of those references are our estimates from the dose that saturates a face, whereas the calculation is for its best site. The 12 chances that H₂ or CH₄ reacts at a collision with a metal were 1.6 decades off, too high in 12, which passes (rev-vdW-DF2 was 1.0 decades off, too high in 10, and passes). The 43 full layers' densities were 27% off, which misses. On metals the outcome was right for 42 of 43 molecules that react on heating, and 18 of 27 that leave whole, which misses. Another 5 of its slowest cases hadn't ended. No rate was checked for a precursor of Mo, Ru or Hf, on a native oxide, or for any precursor on a layer. These are calculated steps on ideal slabs, and no forecast of whether or where a film grows, even where the methods agree. A rule that we built on such steps called 22 of 50 published cases of selective deposition rightly (44%), where always saying “no selectivity” gets 25."], "members": [{"member": "Mo(CO)₆ [hexacarbonylmolybdenum]", "note": "Its binding on Mo(110) has these doubts. The bound molecule has a bond far longer than in the gas (Mo–C, by 22%), so it's only loosely called whole.", "r²SCAN+rVV10": -4.9, "rev-vdW-DF2": -4.45, "optB88-vdW": -4.0}, {"member": "MoCl₅ [molybdenum pentachloride]", "note": "Its binding on Mo(110) has these doubts. The search for poses also met a reacted state (MoCl₅ → MoCl₃* + Cl* + Cl*) at about -7.7 eV in r²SCAN+rVV10, below the bound molecule and every product on the surface that is given. No path to it is given, so the molecule may be held more firmly than these values and rates suggest. Its binding on SnO₂ has these doubts. One of the face's protons moved to, or well towards, another atom under the bound molecule. The binding includes that, and no barrier to it was searched for.", "r²SCAN+rVV10": -4.75, "rev-vdW-DF2": -4.63, "optB88-vdW": -4.32}, {"member": "MoO₂Cl₂ [dichlorodioxomolybdenum]", "note": "Its binding on Mo(110) has these doubts. The bound molecule has a bond far longer than in the gas (Mo–Cl, by 27%), so it's only loosely called whole. The single point of the bound molecule has a force of 0.18 eV/Å, where the run that made its structure had 0.02. That run had no spin, and the single point has moments.", "r²SCAN+rVV10": -4.02, "rev-vdW-DF2": -3.86, "optB88-vdW": -3.65}]}]}